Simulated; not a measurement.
{"formula": "SrCe2ZnN4", "space_group": "Cmcm", "property": "Bader charges", "method": {"name": "r²SCAN, with Bader's analysis of the density", "program": "our DFT code", "known_error": "In our tests on over 100 crystals, our DFT code's and VASP's mean charges of an element differed by 0.01 e in the median, and by about 0.3 e at most, in perchlorates, where our DFT code's match a calculation with all the electrons."}, "notes": ["A Bader charge is not an oxidation state: in a salt it's usually smaller, and in an alloy it also counts how the atoms share the space.", "Our own script averages the atoms' charges, and gives any maximum of the density on a bond between two like atoms of a non-metal or metalloid to those atoms.", "The remaining notes are on the crystal's structure and ground state.", "The gap in r²SCAN is typically 20 to 30% too narrow, by our tests."], "values": {"mean_charges_e": {"Sr": 1.51, "Ce": 2.0, "Zn": 0.91, "N": -1.61}, "mean_basin_volumes_Å3": {"Sr": 18.2, "Ce": 16.5, "Zn": 10.7, "N": 15.7}}, "structure": {"cell": {"a": 3.585, "b": 11.808, "c": 11.782}, "sites": [["Sr", "4c", 0, 0.0995, 0.25], ["Ce", "8f", 0, 0.3686, 0.0533], ["Zn", "4c", 0, 0.833, 0.25], ["N", "4a", 0, 0, 0], ["N", "4c", 0, 0.4291, 0.25], ["N", "8f", 0, 0.2565, 0.6077]], "relaxed_in": "r²SCAN", "starting_structure": "a calculated one from the Alexandria database"}, "ground_state": {"method": "r²SCAN", "program": "our DFT code", "energy_above_hull_meV_per_atom": 0, "magnetic_order": "none"}, "run_times": {"this_property": ["Our DFT code, r²SCAN single point with Bader charges (16 atoms, 192 k-points): 2.4 min on 4 vCPUs (Intel Xeon)."]}}